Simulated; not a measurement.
{"formula": "C6H5ClN4", "space_group": "P2_1/c", "property": "Bader charges", "method": {"name": "r²SCAN+rVV10, with Bader's analysis of the density", "program": "our DFT code", "known_error": "In our tests on over 100 crystals, our DFT code's and VASP's mean charges of an element differed by 0.01 e in the median, and by about 0.3 e at most, in perchlorates, where our DFT code's match a calculation with all the electrons."}, "notes": ["Sites are numbered by element in the order of the structure's list, and are given only where an element's atoms differ by 0.05 e or more.", "A Bader charge is not an oxidation state: in a salt it's usually smaller, and in an alloy it also counts how the atoms share the space.", "Our own script averages the atoms' charges, and gives any maximum of the density on a bond between two like atoms of a non-metal or metalloid to those atoms.", "The remaining notes are on the crystal's structure and ground state.", "In a crystal of molecules, the gap in r²SCAN+rVV10 was typically 35 to 45% narrower than by G₀W₀ in our tests."], "structure": {"cell": {"a": 8.278, "b": 11.975, "c": 6.683, "beta": 90.68}, "sites": [["C", "4e", 0.0438, 0.1543, 0.2909], ["C", "4e", 0.0436, 0.557, 0.2618], ["C", "4e", 0.1669, 0.7358, 0.8011], ["C", "4e", 0.1987, 0.5669, 0.3334], ["C", "4e", 0.2101, 0.1448, 0.3773], ["C", "4e", 0.3957, 0.6858, 0.9057], ["H", "4e", 0.0102, 0.525, 0.754], ["H", "4e", 0.2069, 0.1714, 0.5339], ["H", "4e", 0.2539, 0.0592, 0.3692], ["H", "4e", 0.2927, 0.2004, 0.2991], ["H", "4e", 0.4962, 0.6334, 0.9498], ["N", "4e", 0.0171, 0.7435, 0.7292], ["N", "4e", 0.2542, 0.6444, 0.8382], ["N", "4e", 0.2607, 0.6711, 0.3502], ["N", "4e", 0.4086, 0.7035, 0.417], ["Cl", "4e", 0.3191, 0.0414, 0.9014]], "relaxed_in": "r²SCAN+rVV10", "starting_structure": "a measured one from the Crystallography Open Database"}, "values": {"mean_charges_e": {"C": 0.64, "H": 0.09, "N": -1.04, "Cl": -0.12}, "charges_of_unlike_sites_e": {"C1": 0.63, "C2": 0.07, "C3": 1.55, "C4": 0.57, "C5": -0.04, "C6": 1.09, "H1": 0.15, "H2": 0.06, "H3": 0.07, "H4": 0.05, "H5": 0.1, "N1": -1.3, "N2": -1.25, "N3": -0.93, "N4": -0.7}, "mean_basin_volumes_Å3": {"C": 8.3, "H": 6.2, "N": 13.7, "Cl": 28.2}}, "ground_state": {"method": "r²SCAN+rVV10", "program": "our DFT code", "energy_above_hull_meV_per_atom": 314, "magnetic_order": "none"}, "run_times": {"this_property": ["Our DFT code, r²SCAN+rVV10 single point with Bader charges (64 atoms, 72 k-points): 57 s on 16 vCPUs (Intel Xeon)."]}}